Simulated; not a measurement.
{"formula": "CrNi9Al2", "space_group": "P4/mmm", "property": "magnetic moments under pressure", "method": {"name": "r²SCAN, from cells of slightly less and more volume with the shape and atoms relaxed, at 0 K", "program": "dft", "known_error": "In our tests of r²SCAN on three strongly magnetic metals, the net moment's fall with pressure was within 12% of the measured one in two of them, but three times too small in YFe₂, and in 29 crystals whose d ln m/d ln V was 1 or more, another meta-GGA found no magnetic order in half, and typically differed by a factor of two in the rest."}, "notes": ["The remaining notes are on the crystal's structure and ground state.", "r²SCAN puts the magnetic metals Cr, Fe and Co too low in energy beside many of their compounds, so one that has been made can seem unstable, most of all where that element is among its competing phases.", "r²SCAN can give a metal moments that are too large, or that the real one lacks, and can choose the wrong order."], "structure": {"cell": {"a": 3.523, "c": 10.562}, "sites": [["Cr", "1a", 0, 0, 0], ["Ni", "1c", 0.5, 0.5, 0], ["Ni", "2e", 0, 0.5, 0.5], ["Ni", "2h", 0.5, 0.5, 0.3333], ["Ni", "4i", 0, 0.5, 0.1654], ["Al", "2g", 0, 0, 0.3346]], "relaxed_in": "r²SCAN", "starting_structure": "a calculated one, made by putting other elements into a structure from the Materials Project or the Crystallography Open Database and relaxing it with the learned potential PET-OMat"}, "values": {"log_moment_slope_with_log_volume": 2.38, "hydrostatic_bulk_modulus_GPa": 200}, "ground_state": {"method": "r²SCAN", "program": "dft", "energy_above_hull_meV_per_atom": 4, "magnetic_order": "ferrimagnetic"}, "notes_on_the_results": {"notes": ["With 2% less and more volume (steps of 0.02 in ln V), and the shape and atoms relaxed, in the same magnetic order, the pressure changes by +4.19 and −3.80 GPa, which is a bulk modulus of 200 GPa. Each 1% of volume changes a by 0.33% and c by 0.34%.", "The integral of the spin density's size, which is 0.44 μB per atom, changes by −4.74% when squeezed and by +4.77% when stretched, so d ln m/d ln V is 2.38. The net moment changes by +0.006 and −0.006 μB per formula unit."]}, "run_times": {"this_property": ["r²SCAN relaxation in a fixed cell, 7 runs (12 atoms, 726 k-points, spin-polarised): from 17 s (1 step) to 28 s (3 steps) on 16 vCPUs (AMD EPYC), summing to 2.6 min."]}}